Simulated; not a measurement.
{"formula": "C5H12CdCl3N", "space_group": "Cc", "property": "effective masses", "method": {"name": "r²SCAN+rVV10 without spin–orbit coupling or phonons, as the bare bands' conductivity masses, averaged over each edge's carriers at 300 K", "program": "The DFT code and BoltzTraP2 26.3.1", "known_error": "In our tests against HSE06 with spin–orbit coupling, r²SCAN's mean masses were 8% off for the electrons of 12 semiconductors and 13% off for the holes of nine, which were mostly too light."}, "notes": ["A carrier's mass is the harmonic mean over directions.", "The distance to the next band is the least at one k-point, among the states within 0.1 eV of the edge.", "The remaining notes are on the crystal's structure and ground state.", "The gap in r²SCAN+rVV10 is typically 20 to 30% too narrow, by our tests."], "caution": "The crystal's structure or ground state is in some doubt; see the notes after the results.", "values": {"electron_mass_mₑ": 0.9, "electron_masses_by_direction_mₑ": {"at 13° from [10−1]": 0.61, "at 19° from [101]": 0.79, "along b": 2.4}, "electron_density_of_states_mass_mₑ": 0.96, "effective_density_of_conduction_states_at_300_K_per_cm3": 2.4e+19, "conduction_bottom_at": "Γ", "distance_to_the_next_conduction_band_eV": 0.45, "hole_mass_mₑ": 2.6, "hole_masses_by_direction_mₑ": {"at 7° from a": 1.2, "at 7° from the normal to the ab plane": 4.1, "along b": 33}, "hole_density_of_states_mass_mₑ": 4.4, "effective_density_of_valence_states_at_300_K_per_cm3": 2.3e+20, "valence_top_at": "Γ", "distance_to_the_next_valence_band_eV": 0.0}, "structure": {"cell": {"a": 7.342, "b": 18.933, "c": 6.63, "beta": 94.51}, "sites": [["N", "4a", 0, 0.0873, 0.0084], ["H", "4a", 0.0281, 0.2566, 0.4326], ["H", "4a", 0.0224, 0.0749, 0.8616], ["H", "4a", 0.1267, 0.0885, 0.0869], ["H", "4a", 0.1496, 0.1931, 0.8883], ["H", "4a", 0.172, 0.1933, 0.3306], ["H", "4a", 0.1912, 0.2957, 0.0993], ["H", "4a", 0.2576, 0.2939, 0.746], ["H", "4a", 0.273, 0.3501, 0.4343], ["H", "4a", 0.3742, 0.3696, 0.8378], ["H", "4a", 0.4239, 0.453, 0.5634], ["H", "4a", 0.4531, 0.2599, 0.2988], ["H", "4a", 0.4552, 0.1899, 0.5999], ["Cd", "4a", 0.4639, -0.0003, 0.3587], ["C", "4a", 0.0218, 0.2159, 0.9333], ["C", "4a", 0.0478, 0.2248, 0.2987], ["C", "4a", 0.0603, 0.269, 0.1072], ["C", "4a", 0.3848, 0.3234, 0.7407], ["C", "4a", 0.4045, 0.3428, 0.5196], ["Cl", "4a", 0.2197, 0.4564, 0.1298], ["Cl", "4a", 0.2238, 0.0587, 0.5888], ["Cl", "4a", 0.4414, 0.1079, 0.1099]], "relaxed_in": "r²SCAN+rVV10", "starting_structure": "a measured one from the Crystallography Open Database"}, "ground_state": {"method": "r²SCAN+rVV10", "program": "dft", "energy_above_hull_meV_per_atom": 54, "magnetic_order": "none"}, "notes_on_the_results": {"notes": ["The remaining notes are on the crystal's structure and ground state.", "Its volume ends 7% smaller than in the measured structure from which it began. The calculation leaves out thermal and zero-point expansion.", "Learned potentials relaxed some other structures of this formula and put them higher, and DFT didn't calculate them, so one may still be lower."]}, "run_times": {"this_property": ["r²SCAN+rVV10 single point with band energies, 5 runs (44 atoms, 24 k-points): from 21 s (bands at 46 k-points) to 1.7 min (bands at 320 k-points) on 16 vCPUs (AMD EPYC), summing to 5.7 min.", "BoltzTraP2, band interpolation and Boltzmann transport (44 atoms, 8 bands, 516 irreducible k-points): 4 s on 4 vCPUs (Intel Xeon).", "Together these used 91 vCPU-minutes."]}}